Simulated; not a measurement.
{"formula": "Sr5Te4S", "space_group": "I4/mmm", "property": "electric field gradients and quadrupole couplings", "method": {"name": "r²SCAN+rVV10", "program": "dft", "known_error": "In our tests on 74 crystals, 83 quadrupole couplings of various elements lay typically 10% from the measured ones, and within 25% four times in five, though small ones can be far off."}, "notes": ["The gradients are for atoms at rest. Vzz is the tensor's principal value of largest size. A coupling is the size of eQVzz/h, for the isotope's tabulated quadrupole moment Q (Stone, IAEA, INDC(NDS)-0833, 2021). A site's number counts its element's sites in the structure's order.", "Spin–orbit coupling is left out, which can move the gradients at and beside Te. In our tests it moved some heavy elements' by next to nothing, and Bi's in Bi₂Se₃ by over half.", "The remaining notes are on the crystal's structure and ground state.", "The gap in r²SCAN+rVV10 is typically 20 to 30% too narrow, by our tests.", "With spin–orbit coupling a gap in r²SCAN+rVV10 is usually too narrow, so it needn't be nearer the real one than the gap without."], "values": {"sites": {"Sr1": {"Vzz_1e21_V_per_m2": -4.57, "asymmetry": 0.0, "isotope": "87Sr", "quadrupole_coupling_size_MHz": 33.7, "highest_NQR_line_MHz": 5.62}, "Sr2": {"Vzz_1e21_V_per_m2": 1.25, "asymmetry": 0.0, "isotope": "87Sr", "quadrupole_coupling_size_MHz": 9.24, "highest_NQR_line_MHz": 1.54}, "Sr3": {"Vzz_1e21_V_per_m2": -0.22, "asymmetry": 0.0, "isotope": "87Sr", "quadrupole_coupling_size_MHz": 1.65, "highest_NQR_line_MHz": 0.274}, "Te1": {"Vzz_1e21_V_per_m2": -0.54, "asymmetry": 0.0}, "Te2": {"Vzz_1e21_V_per_m2": 2.52, "asymmetry": 0.0}, "S": {"Vzz_1e21_V_per_m2": -2.06, "asymmetry": 0.0, "Vzz_axis": "along c (towards a neighbouring Sr)", "isotope": "33S", "quadrupole_coupling_size_MHz": 3.46, "highest_NQR_line_MHz": 1.73}}}, "structure": {"cell": {"a": 4.643, "c": 32.65}, "sites": [["Sr", "2a", 0, 0, 0], ["Sr", "4e", 0, 0, 0.2001], ["Sr", "4e", 0, 0, 0.407], ["Te", "4e", 0, 0, 0.0985], ["Te", "4e", 0, 0, 0.3025], ["S", "2b", 0, 0, 0.5]], "relaxed_in": "r²SCAN+rVV10", "starting_structure": "a calculated one from the Alexandria database"}, "ground_state": {"method": "r²SCAN+rVV10", "program": "dft", "energy_above_hull_meV_per_atom": 44, "magnetic_order": "none"}, "notes_on_the_results": {"notes": ["By Löwdin's projections, S's p orbital along the axis of Vzz holds 1.65 electrons, and the two across it 1.63 each on average. These counts move charge from anions to cations, so they compare only between sites with like neighbours, and to about 0.03 electron. In our tests an imbalance of under 0.2 electron followed the gradient poorly."]}, "run_times": {"this_property": ["r²SCAN+rVV10 single point with electric field gradients (10 atoms, 128 k-points): 30 s on 4 vCPUs (AMD EPYC).", "r²SCAN+rVV10 single point (10 atoms, 128 k-points): 31 s on 4 vCPUs (AMD EPYC).", "Together these used 4.1 vCPU-minutes."]}}